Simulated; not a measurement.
{"subject": "BAs with Se on 6.25% of the As sites (2.3×10²¹ cm⁻³)", "series": ["Dopants on 6.25% of the As sites of BAs (2.3×10²¹ cm⁻³)", "Se on As in BAs"], "host": {"name": "BAs", "space_group": "F-43m", "conventional_vectors_ang": {"a": [4.784, 0.0, 0.0], "b": [0.0, 4.784, 0.0], "c": [0.0, 0.0, 4.784]}, "about": "Its lattice was relaxed beforehand in our DFT code, with r²SCAN.", "conduction_edge_at": "0.80 of the way from Γ to X", "valence_edge_at": "Γ"}, "cell": {"about": "One neutral dopant in a periodic cell with the undoped lattice, so the dopants form an ordered array, all of them substitutional, with no pairs, clusters or compensating defects. It doesn't show whether so much can be dissolved, or how much of it would be active in a real sample. In particular, one neutral dopant can't form a negative DX centre by taking another's electron.", "formula": "B16As15Se", "nearest_dopants_apart_ang": 8.3, "vectors_ang": [[-4.784, 4.784, 4.784], [4.784, -4.784, 4.784], [4.784, 4.784, -4.784]]}, "structure": {"method": "r²SCAN in VASP 6.6.1 (our patched build), on a k-mesh of 4×4×4, shifted off Γ, with our own optimiser. PBEsol first relaxed 6 starts with no symmetry in a cell of 64 atoms: the dopant on its site, with its neighbours moved out or in, with a bond broken in either of two ways, and shaken. r²SCAN then relaxed the lowest few there, each with the symmetry that it nearly had, and the best once more with no symmetry and a bond stretched. The lowest, and up to three others that might be lower at this concentration, were then relaxed in this cell. A form with less symmetry is taken only if it's lower by about 0.03 eV. In r²SCAN, a dopant whose valence differs from the replaced atom's began with a moment, and unless one is given lost it, or was lower without it. A hybrid's own relaxation, which wasn't run, might trap a carrier that this leaves free.", "site": "As site, beside 4 B", "point_group": "-43m", "keeps_the_site's_symmetry": true, "dopant's_move_ang": 0.0, "bonds_ang": ["B 2.132", "B 2.132", "B 2.132", "B 2.132"], "the_replaced_atom's_bonds_ang": ["B 2.072", "B 2.072", "B 2.072", "B 2.072"], "atoms_near_the_dopant_ang": ["Se 0.000 0.000 0.000", "B -1.231 -1.231 -1.231", "B 1.231 1.231 -1.231", "B 1.231 -1.231 1.231", "B -1.231 1.231 1.231", "As -0.009 -2.398 2.398", "As -0.009 2.398 -2.398", "As -2.398 -0.009 2.398", "As 2.398 2.398 0.009", "As 2.398 0.009 2.398", "As -2.398 2.398 -0.009", "As 0.009 2.398 2.398", "As 0.009 -2.398 -2.398", "As 2.398 -0.009 -2.398", "As 2.398 -2.398 -0.009", "As -2.398 0.009 -2.398", "As -2.398 -2.398 0.009", "B 1.196 -1.196 -3.588", "B 1.196 -3.588 -1.196", "B 1.196 3.588 1.197", "B 1.196 1.197 3.588", "B -1.197 -3.588 1.197", "B 3.588 -1.197 -1.197", "B -1.197 1.197 -3.588", "B -3.588 -1.197 1.197", "B -3.588 1.197 -1.197", "B -1.197 3.588 -1.197", "B -1.197 -1.197 3.588", "B 3.588 1.196 1.196"]}, "lattice_strain": {"method": "r²SCAN in VASP 6.6.1 (our patched build): the doped cell's stress, less the undoped cell's and corrected for the plane waves' cutoff and the forces left on its atoms, over the host's stiffness. This is the strain that would free the cell, to first order, averaged over the dopant's orientations. It includes the free carriers' own effect. The bands below are at the undoped lattice, and the gap's further change is the undoped host's under this strain, in r²SCAN.", "known_error": "Against measured lattices, for 17 dopants in Si, Ge, diamond, GaAs, GaSb and two oxides, the median error in the strain over the dopants' density was 0.25 Å³, or 9%, with every sign right, which passed our check. In those oxides, Nb's in SrTiO₃ was 1% too large, and Sn's in In₂O₃ 37% too small. It has no layered host.", "mean_linear_strain_percent": 0.096, "linear_strain_over_the_dopants'_density_ang3": 0.42, "gap's_further_change_eV": 0.003}, "bands": {"method": "Each method is a self-consistent run in VASP 6.6.1 (our patched build) on the structure above, with a Gaussian smearing of 0.08 eV and no spin–orbit coupling. Our own script unfolds its orbitals by projecting them on the host's Bloch states. A doped cell's band edge is where most of the weight of the host's edge state has gone, so the dopant's own states may lie in the gap beyond it. Where the dopant splits degenerate states, an edge or valley is the mean of those that fold onto one k-point of the cell. Changes are from the same cell with no dopant, and an edge's own shift is against the mean potential at the cores of the host's atoms beyond the dopant's neighbours. A share on an atom is that of the weight within all the atoms' spheres. Carriers count as free where over half of their orbital (or 35%, if that gives a whole number of them) lies on the host's few states nearest the edge, or nearly all on its nearest dozen, and the edge itself holds some. Two filled orbitals that share one such state evenly count as one. The plane waves reach 330 eV, with the PAW files As_GW, B_GW and Se_GW. The undoped host's Fermi surface for that many carriers comes from fine k-meshes of its primitive cell, in the same method, at 0 K, and gives the rigid bands' values. The unfolded band's shift and slope at 4 pairs of k-points then give the values with the dopant, and those with the same carriers in a uniform background in its place. Those points lie away from the array's Bragg planes, on HSE06's surface for the nearest of 0.5, 1, 2 or 3 carriers in the cell. An ordered array also slows an orbital just by mixing in the host's states that it folds nearby, as a random alloy wouldn't. So the slope is divided by that which the same mixture of up to 14 of the nearest would have in the rigid bands. The Fermi level and the edges keep the array's repulsion between those states, except among nearly level ones, whose mean is taken. The optical mass is ne²/ε₀ωp², with ωp unscreened, so a measured plasma edge lies lower by about √ε∞. It has no enhancement by phonons. None of these functionals has the carriers' dynamical screening, which narrows a real doped crystal's gap, and only the hybrid has part of their exchange.", "known_error": "The masses missed our check against measured plasma energies: for 10 pairs of host and dopant, HSE06's median error was 32%, and the meta-GGAs' 19 to 34%. In HSE06, Mo in In₂O₃ got no mass, and counts as a miss. P in Ge was within 1%, Sn in In₂O₃ about 10% too light, C in GaAs 45% too heavy, and Nb in SrTiO₃ 65% too light. Two labs' masses for Al in ZnO themselves differ by a factor of 1.8. The rise of the absorption edge, or of the Fermi level over the valence edge, missed our check: for 10 donors in oxides and GaN, HSE06's was always above the measured one, by a median of 0.24 eV, or 82%, and the meta-GGAs' by 0.23 to 0.29 eV. It had the right order in 39 of the 41 pairs of one lab's samples that differ by over 0.05 eV. The gap's narrowing by carriers missed our check: for Si in β-Ga₂O₃ and Zn in GaAs, HSE06 gave only about 12% of that inferred from measurements, and the meta-GGAs about 5%. In our tests on F in ZnO and Al in Si, a cutoff of 620 eV with finer grids moved the meta-GGAs' change of gap, Fermi level and mass by at most 1%. For Al in 54 atoms of Si, a finer k-mesh moved HSE06's by 3%, 1% and under 1%. The array's shape matters. For 147 dopants in two shapes of cell, scaled to one concentration, r²SCAN's change of gap differed by a median of 0.012 eV (28% of it), and for one in ten by over 0.04 eV, or more than its own size. Between two shapes of cell, for 120 donors and acceptors in r²SCAN, the dopant's effect on the Fermi level differed by a median of 0.006 eV (2% of its depth), and for one in ten by over 0.04 eV (9%). Its effect on the mass differed by under 4% of the mass for nine in ten.", "HSE06, a screened hybrid": {"k_mesh": "3×3×3, through Γ", "spin": "It was run without spin.", "outcome": "Each dopant gives 1 free electron to the host's conduction band, or 2.3×10²¹ cm⁻³.", "undoped_gap_eV": 1.82, "gap_change_eV": -0.057, "conduction_edge": {"shift_eV": -0.2, "weight_kept_percent": 97, "on_the_dopant_percent": 7.0}, "valence_edge": {"shift_eV": -0.143, "weight_kept_percent": 99, "on_the_dopant_percent": 2.8}, "free_electrons": {"with_the_dopant": {"fermi_level_above_the_conduction_edge_eV": 0.435, "fermi_level_above_the_valence_edge_eV": 2.198, "optical_mass_in_electron_masses": 0.394, "unscreened_plasma_energy_eV": 2.83}, "undoped_in_a_uniform_background": {"gap_change_eV": -0.066, "fermi_level_above_the_conduction_edge_eV": 0.459, "optical_mass_in_electron_masses": 0.384, "unscreened_plasma_energy_eV": 2.86}, "undoped_with_rigid_bands": {"fermi_level_above_the_conduction_edge_eV": 0.45, "optical_mass_in_electron_masses": 0.391, "unscreened_plasma_energy_eV": 2.84, "states_at_the_fermi_level_per_eV_cm3": 9.2e+21}}, "band_at_the_fermi_surface": {"slope_over_the_undoped_band's": 0.99, "at_each_pair_of_k_points": [0.98, 0.99, 0.99, 0.99], "with_only_the_seven_nearest_put_down_to_the_array": 0.97, "with_the_array's_own_slowing": 0.93, "weight_kept_percent": 90, "on_the_dopant_percent": 8.3, "mostly_in_its_shell": "s", "on_the_replaced_atom_when_undoped_percent": 3.5}}, "r²SCAN, a meta-GGA": {"k_mesh": "6×6×6, shifted off Γ", "spin": "It was run without spin.", "outcome": "Each dopant gives 1 free electron to the host's conduction band, or 2.3×10²¹ cm⁻³.", "undoped_gap_eV": 1.364, "gap_change_eV": -0.016, "conduction_edge": {"shift_eV": -0.162, "weight_kept_percent": 97, "on_the_dopant_percent": 7.1}, "valence_edge": {"shift_eV": -0.145, "weight_kept_percent": 98, "on_the_dopant_percent": 2.8}, "free_electrons": {"with_the_dopant": {"fermi_level_above_the_conduction_edge_eV": 0.417, "fermi_level_above_the_valence_edge_eV": 1.765, "optical_mass_in_electron_masses": 0.414, "unscreened_plasma_energy_eV": 2.76}, "undoped_in_a_uniform_background": {"gap_change_eV": -0.019, "fermi_level_above_the_conduction_edge_eV": 0.442, "optical_mass_in_electron_masses": 0.402, "unscreened_plasma_energy_eV": 2.8}, "undoped_with_rigid_bands": {"fermi_level_above_the_conduction_edge_eV": 0.44, "optical_mass_in_electron_masses": 0.402, "unscreened_plasma_energy_eV": 2.8, "states_at_the_fermi_level_per_eV_cm3": 9.4e+21}, "rigid_bands'_change_with_spin_orbit_coupling": {"fermi_level's_depth_eV": 0.0, "optical_mass_percent": 0}}, "band_at_the_fermi_surface": {"slope_over_the_undoped_band's": 0.97, "at_each_pair_of_k_points": [0.96, 0.98, 0.98, 0.98], "with_only_the_seven_nearest_put_down_to_the_array": 0.95, "with_the_array's_own_slowing": 0.92, "weight_kept_percent": 89, "on_the_dopant_percent": 8.4, "mostly_in_its_shell": "s", "on_the_replaced_atom_when_undoped_percent": 3.4}}, "TASK, a meta-GGA made for band gaps": {"k_mesh": "6×6×6, shifted off Γ", "spin": "It was run without spin.", "outcome": "Each dopant gives 1 free electron to the host's conduction band, or 2.3×10²¹ cm⁻³.", "undoped_gap_eV": 1.574, "gap_change_eV": -0.021, "conduction_edge": {"shift_eV": -0.181, "weight_kept_percent": 97, "on_the_dopant_percent": 7.1}, "valence_edge": {"shift_eV": -0.16, "weight_kept_percent": 98, "on_the_dopant_percent": 3.1}, "free_electrons": {"with_the_dopant": {"fermi_level_above_the_conduction_edge_eV": 0.443, "fermi_level_above_the_valence_edge_eV": 1.996, "optical_mass_in_electron_masses": 0.395, "unscreened_plasma_energy_eV": 2.82}, "undoped_in_a_uniform_background": {"gap_change_eV": -0.039, "fermi_level_above_the_conduction_edge_eV": 0.468, "optical_mass_in_electron_masses": 0.385, "unscreened_plasma_energy_eV": 2.86}, "undoped_with_rigid_bands": {"fermi_level_above_the_conduction_edge_eV": 0.464, "optical_mass_in_electron_masses": 0.386, "unscreened_plasma_energy_eV": 2.85, "states_at_the_fermi_level_per_eV_cm3": 8.9e+21}}, "band_at_the_fermi_surface": {"slope_over_the_undoped_band's": 0.98, "at_each_pair_of_k_points": [0.96, 0.98, 0.98, 0.98], "with_only_the_seven_nearest_put_down_to_the_array": 0.96, "with_the_array's_own_slowing": 0.93, "weight_kept_percent": 91, "on_the_dopant_percent": 8.3, "mostly_in_its_shell": "s", "on_the_replaced_atom_when_undoped_percent": 3.5}}, "LAK, a meta-GGA made for gaps and bonding": {"k_mesh": "6×6×6, shifted off Γ", "spin": "It was run without spin.", "outcome": "Each dopant gives 1 free electron to the host's conduction band, or 2.3×10²¹ cm⁻³.", "undoped_gap_eV": 1.714, "gap_change_eV": -0.023, "conduction_edge": {"shift_eV": -0.171, "weight_kept_percent": 97, "on_the_dopant_percent": 7.6}, "valence_edge": {"shift_eV": -0.148, "weight_kept_percent": 99, "on_the_dopant_percent": 2.7}, "free_electrons": {"with_the_dopant": {"fermi_level_above_the_conduction_edge_eV": 0.409, "fermi_level_above_the_valence_edge_eV": 2.1, "optical_mass_in_electron_masses": 0.431, "unscreened_plasma_energy_eV": 2.7}, "undoped_in_a_uniform_background": {"gap_change_eV": -0.019, "fermi_level_above_the_conduction_edge_eV": 0.437, "optical_mass_in_electron_masses": 0.418, "unscreened_plasma_energy_eV": 2.75}, "undoped_with_rigid_bands": {"fermi_level_above_the_conduction_edge_eV": 0.436, "optical_mass_in_electron_masses": 0.418, "unscreened_plasma_energy_eV": 2.74, "states_at_the_fermi_level_per_eV_cm3": 9.3e+21}}, "band_at_the_fermi_surface": {"slope_over_the_undoped_band's": 0.97, "at_each_pair_of_k_points": [0.95, 0.97, 0.97, 0.97], "with_only_the_seven_nearest_put_down_to_the_array": 0.95, "with_the_array's_own_slowing": 0.91, "weight_kept_percent": 89, "on_the_dopant_percent": 9.0, "mostly_in_its_shell": "s", "on_the_replaced_atom_when_undoped_percent": 3.5}}, "agreement": "The methods agree on the number of free carriers. At the undoped lattice the gap narrows in HSE06, r²SCAN, TASK and LAK. Against the rigid bands', the optical mass changes by no more than 8% in HSE06, r²SCAN, TASK and LAK."}, "run_times": ["PBEsol relaxation of a doped cell in VASP, 6 runs (64 atoms): 118 to 248 s each on 8 vCPUs (AMD EPYC, Intel Xeon).", "r²SCAN relaxation of a doped cell in VASP (64 atoms): 418 s on 16 vCPUs (AMD EPYC).", "r²SCAN relaxation of a doped cell in VASP (64 atoms): 787 s on 32 vCPUs (Intel Xeon).", "r²SCAN relaxation of a doped cell in VASP (32 atoms): 123 s on 8 vCPUs (Intel Xeon).", "r²SCAN bands of the doped cell in VASP (32 atoms): 268 s on 8 vCPUs (AMD EPYC).", "r²SCAN stress of the doped cell in VASP (32 atoms): 234 s on 8 vCPUs (AMD EPYC).", "r²SCAN stress of the undoped cell in VASP (32 atoms): 250 s on 8 vCPUs (AMD EPYC).", "r²SCAN bands of the undoped cell in VASP (32 atoms): 164 s on 8 vCPUs (AMD EPYC).", "r²SCAN bands of the undoped cell with carriers in a uniform background in VASP (32 atoms): 235 s on 8 vCPUs (AMD EPYC).", "TASK bands of the doped cell in VASP (32 atoms): 273 s on 8 vCPUs (AMD EPYC).", "TASK bands of the undoped cell in VASP (32 atoms): 152 s on 8 vCPUs (AMD EPYC).", "TASK bands of the undoped cell with carriers in a uniform background in VASP (32 atoms): 205 s on 8 vCPUs (Intel Xeon).", "LAK bands of the doped cell in VASP (32 atoms): 248 s on 8 vCPUs (AMD EPYC).", "LAK bands of the undoped cell in VASP (32 atoms): 223 s on 8 vCPUs (Intel Xeon).", "LAK bands of the undoped cell with carriers in a uniform background in VASP (32 atoms): 245 s on 8 vCPUs (AMD EPYC).", "HSE06 bands of the doped cell in VASP (32 atoms): 553 s on 32 vCPUs (AMD EPYC).", "HSE06 bands of the undoped cell in VASP (32 atoms): 445 s on 32 vCPUs (AMD EPYC).", "HSE06 bands of the undoped cell with carriers in a uniform background in VASP (32 atoms): 426 s on 32 vCPUs (AMD EPYC)."]}